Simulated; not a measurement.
{"formula": "TiCuAuAl", "space_group": "F-43m", "property": "plasma frequency and Fermi velocity", "method": {"name": "r²SCAN", "program": "The DFT code and BoltzTraP2 26.3.1", "known_error": "In our tests on 28 metals, its plasma frequencies missed the measured ones by 13% in the median and were mostly too high, most of all in the magnets Fe and FeSn, at 1.7 and 2.6 times the measured."}, "notes": ["BoltzTraP2 interpolated the bands from 120 irreducible k-points. The sums over the Fermi surface are at 300 K, without spin–orbit coupling. The plasma frequency is Drude's, unscreened. All electrons are taken to have one mean free path λ, which isn't calculated. Correlations that make electrons heavier are left out."], "values": {"plasma_frequency_eV": 4.41, "rms_fermi_velocity_1e5_m_per_s": 5.02, "resistivity_times_mean_free_path_1e-16_ohm_m2": 13.0}, "structure": {"cell": {"a": 6.219}, "sites": [["Ti", "4a", 0, 0, 0], ["Cu", "4c", 0.25, 0.25, 0.25], ["Au", "4d", 0.75, 0.75, 0.75], ["Al", "4b", 0.5, 0.5, 0.5]], "relaxed_in": "r²SCAN", "starting_structure": "a calculated one from the Open Quantum Materials Database"}, "ground_state": {"method": "r²SCAN", "program": "dft", "energy_above_hull_meV_per_atom": 46, "magnetic_order": "none"}, "notes_on_the_results": {"notes": ["On their own k-mesh, these sums have 0.44 states per eV and atom at the Fermi level."]}, "run_times": {"this_property": ["r²SCAN single point with band energies, 3 runs (4 atoms, 9×9×9 k-mesh): from 7 s (bands at 56 k-points) to 15 s (bands at 320 k-points) on 4 vCPUs (AMD EPYC), summing to 30 s.", "BoltzTraP2, band interpolation and Boltzmann transport, 2 runs (4 atoms, 2 bands): 5 s (56 irreducible k-points) and 5 s (120 irreducible k-points) on 4 vCPUs (AMD EPYC).", "Together these used 2.7 vCPU-minutes."]}}